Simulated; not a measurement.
{"formula": "V4W5Mo2", "space_group": "C2/m", "property": "plasma frequency and Fermi velocity", "method": {"name": "r²SCAN", "program": "The DFT code and BoltzTraP2 26.3.1", "known_error": "In our tests on 28 metals, its plasma frequencies missed the measured ones by 13% in the median and were mostly too high, most of all in the magnets Fe and FeSn, at 1.7 and 2.6 times the measured."}, "notes": ["BoltzTraP2 interpolated the bands from 7183 irreducible k-points. The sums over the Fermi surface are at 300 K, without spin–orbit coupling. The plasma frequency is Drude's, unscreened. All electrons are taken to have one mean free path λ, which isn't calculated. Correlations that make electrons heavier are left out."], "values": {"plasma_frequency_eV": 5.74, "rms_fermi_velocity_1e5_m_per_s": 6.21, "resistivity_times_mean_free_path_1e-16_ohm_m2": 10.1, "lowest_plasma_frequency_eV": 4.88, "highest_plasma_frequency_eV": 6.74, "resistivity_times_mean_free_path_along_best_axis_1e-16_ohm_m2": 7.67, "resistivity_times_mean_free_path_along_worst_axis_1e-16_ohm_m2": 13.2}, "structure": {"cell": {"a": 27.793, "b": 4.359, "c": 2.707, "beta": 93.77}, "sites": [["V", "4i", 0.1815, 0, 0.457], ["V", "4i", 0.4558, 0, 0.6337], ["W", "2a", 0, 0, 0], ["W", "4i", 0.273, 0, 0.1837], ["W", "4i", 0.3642, 0, 0.9121], ["Mo", "4i", 0.0906, 0, 0.7268]], "relaxed_in": "r²SCAN", "starting_structure": "a calculated one from the Alexandria database"}, "ground_state": {"method": "r²SCAN", "program": "dft", "energy_above_hull_meV_per_atom": 10, "magnetic_order": "none"}, "notes_on_the_results": {"notes": ["The plasma frequency is 6.74 eV along c, 5.46 along b and 4.88 normal to the bc plane, with a root mean square of 5.74. On their own k-mesh, these sums have 0.49 states per eV and atom at the Fermi level.", "The resistivity times λ is 7.67 × 10⁻¹⁶ Ω m² along c, 10.9 along b and 13.2 normal to the bc plane, with a harmonic mean of 10.1."]}, "run_times": {"this_property": ["r²SCAN single point with band energies, 16 runs (11 atoms, 264 k-points): from 14 s (bands at 137 k-points) to 43 s (bands at 1,197 k-points) on 16 vCPUs (AMD EPYC), summing to 7.2 min.", "BoltzTraP2, band interpolation and Boltzmann transport, 4 runs (11 atoms, 9 bands): from 8 s (137 irreducible k-points) to 47 s (2,713 irreducible k-points) on 4 vCPUs (AMD EPYC), summing to 79 s.", "BoltzTraP2, band interpolation and Boltzmann transport (11 atoms, 9 bands, 7,183 irreducible k-points): 2.5 min on 32 vCPUs (AMD EPYC).", "Together these used 3.3 vCPU-hours."]}}